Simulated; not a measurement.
{"series": "Capture at the (+2/+1) level of S_C in 4H-SiC, alone and with a neighbouring defect", "what_changes": "the neighbour", "about": "These values are gathered from the members' own records, and the series may have further members that aren't given here. A pair of members is compared in the methods that have both. The methods disagree on it if two put it in opposite orders, each by more than any stated margin, and it's otherwise too close to tell if one is within that margin. Signs are counted likewise. A percentage is null where the mean size is within the margin. Agreement between methods doesn't show that they're right.", "quantities": [{"quantity": "the level above the valence band, in eV", "methods_and_checks": ["DFT, in supercells of 120 to 224 sites, with the screened hybrid HSE06, r²SCAN with 1/ε∞ of exact exchange (DD-r²SCAN), the middle-range hybrid HISS and plain r²SCAN. Each has its own band edges and its own curves, along the line between the two charges' minima. A small v is a vacancy. HSE06's levels passed their lab check, missing 55 measured ones, mostly in Si, Ge and GaN, by 0.13 eV on average (10% of the gap), while HISS's and r²SCAN's failed it. HSE06's differences within a host missed by 0.14 eV, nearly their own mean size, its only three in oxides were about 0.4 eV too shallow, and no gate oxide or silicon nitride was checked."], "members": [{"member": "S_C", "note": "It lies on the hexagonal site of C.", "HSE06": 2.59, "DD-r²SCAN": 2.68, "HISS": 2.99, "r²SCAN": 2.09}, {"member": "S_C–v_C", "note": "It lies on the hexagonal site of C and the quasi-cubic site of C.", "HSE06": 1.51, "DD-r²SCAN": 1.58}, {"member": "C_Si–S_C", "note": "It lies on the hexagonal site of C and the quasi-cubic site of Si. Its own record has further notes. The search for starts, in HSE06 or r²SCAN, met a state well under its own lowest C_Si–S_C(+2), at this charge or another, in which the host had rearranged further or another defect had formed. That state wasn't taken as a start.", "HSE06": 1.51, "DD-r²SCAN": 1.55, "HISS": 1.73, "r²SCAN": 1.09}, {"member": "S_C–C_i", "note": "It lies on the quasi-cubic site of C. Its own record has further notes. At the charge +2 the two parts aren't bonded to each other, but lie on opposite sides of one Si. At the charge +1 the two parts aren't bonded to each other, but lie on opposite sides of one Si.", "DD-r²SCAN": 1.51, "HISS": 1.66}, {"member": "N_C–S_C", "note": "It lies on the hexagonal site of C and the quasi-cubic site of C. Its own record has further notes.", "DD-r²SCAN": 2.24, "HISS": 2.42, "r²SCAN": 1.68}, {"member": "O_C–S_C", "note": "It lies on the hexagonal site of C and the hexagonal site of C. Its own record has further notes.", "HSE06": 2.72, "DD-r²SCAN": 2.92, "HISS": 3.23, "r²SCAN": 2.24}, {"member": "S_C–Si_C", "note": "It lies on the hexagonal site of C and the quasi-cubic site of C. Its own record has further notes.", "HSE06": 2.6, "DD-r²SCAN": 2.7, "HISS": 3.01, "r²SCAN": 2.1}, {"member": "P_C–S_C", "note": "It lies on the hexagonal site of C and the quasi-cubic site of C. Its own record has further notes.", "HSE06": 2.4, "DD-r²SCAN": 2.59, "HISS": 2.81, "r²SCAN": 1.99}, {"member": "P_Si–S_C", "note": "It lies on the hexagonal site of C and the quasi-cubic site of Si. Its own record has further notes.", "DD-r²SCAN": 1.57, "HISS": 1.71, "r²SCAN": 1.05}, {"member": "S_C–S_C", "note": "It lies on the hexagonal site of C and the quasi-cubic site of C. Its own record has further notes.", "HSE06": 2.53, "DD-r²SCAN": 2.63, "HISS": 2.95}, {"member": "S_C–Ti_Si", "note": "It lies on the quasi-cubic site of C and the quasi-cubic site of Si.", "DD-r²SCAN": 1.99, "HISS": 1.95, "r²SCAN": 1.59}, {"member": "S_C–V_Si", "note": "It lies on the quasi-cubic site of C and the quasi-cubic site of Si. Its own record has further notes.", "DD-r²SCAN": 1.03, "HISS": 0.98, "r²SCAN": 0.72}, {"member": "Ge_Si–S_C", "note": "It lies on the hexagonal site of C and the hexagonal site of Si. Its own record has further notes.", "HSE06": 2.6, "DD-r²SCAN": 2.69, "HISS": 3.0, "r²SCAN": 2.1}, {"member": "As_Si–S_C", "note": "It lies on the hexagonal site of C and the hexagonal site of Si. Its own record has further notes.", "DD-r²SCAN": 1.61, "HISS": 1.77, "r²SCAN": 1.08}]}, {"quantity": "the mean of the two charges' relaxation energies, in eV", "methods_and_checks": ["DFT, in supercells of 120 to 224 sites, with the screened hybrid HSE06, r²SCAN with 1/ε∞ of exact exchange (DD-r²SCAN), the middle-range hybrid HISS and plain r²SCAN. Each has its own band edges and its own curves, along the line between the two charges' minima. A small v is a vacancy. These missed their lab check: 20 in HSE06, mostly in GaN, were too large by 0.17 eV on average (53% of their mean), as an offset and not a factor, though changes within a host were good to 28%."], "members": [{"member": "S_C", "note": "It lies on the hexagonal site of C. HSE06's, DD-r²SCAN's, HISS's and r²SCAN's rest on an extended curve.", "HSE06": 0.44, "r²SCAN": 0.45}, {"member": "S_C–v_C", "note": "It lies on the hexagonal site of C and the quasi-cubic site of C.", "HSE06": 0.72, "HISS": 0.82}, {"member": "C_Si–S_C", "note": "It lies on the hexagonal site of C and the quasi-cubic site of Si. Its own record has further notes.", "HSE06": 0.57, "DD-r²SCAN": 0.54, "r²SCAN": 0.44}, {"member": "S_C–C_i", "note": "It lies on the quasi-cubic site of C. Its own record has further notes. At the charge +2 the two parts aren't bonded to each other, but lie on opposite sides of one Si. At the charge +1 the two parts aren't bonded to each other, but lie on opposite sides of one Si.", "HSE06": 0.45}, {"member": "N_C–S_C", "note": "It lies on the hexagonal site of C and the quasi-cubic site of C. Its own record has further notes.", "HISS": 0.85, "r²SCAN": 0.63}, {"member": "O_C–S_C", "note": "It lies on the hexagonal site of C and the hexagonal site of C. Its own record has further notes.", "HSE06": 0.14, "HISS": 0.17}, {"member": "S_C–Si_C", "note": "It lies on the hexagonal site of C and the quasi-cubic site of C. Its own record has further notes. HSE06's, DD-r²SCAN's, HISS's and r²SCAN's rest on an extended curve.", "DD-r²SCAN": 0.57, "r²SCAN": 0.48}, {"member": "P_C–S_C", "note": "It lies on the hexagonal site of C and the quasi-cubic site of C. Its own record has further notes.", "HSE06": 0.43, "DD-r²SCAN": 0.47, "HISS": 0.52, "r²SCAN": 0.38}, {"member": "P_Si–S_C", "note": "It lies on the hexagonal site of C and the quasi-cubic site of Si. Its own record has further notes.", "DD-r²SCAN": 0.72, "HISS": 0.76, "r²SCAN": 0.67}, {"member": "S_C–S_C", "note": "It lies on the hexagonal site of C and the quasi-cubic site of C. Its own record has further notes. HSE06's, DD-r²SCAN's, HISS's and r²SCAN's rest on an extended curve.", "HSE06": 0.42, "DD-r²SCAN": 0.55, "HISS": 0.56, "r²SCAN": 0.43}, {"member": "S_C–Ti_Si", "note": "It lies on the quasi-cubic site of C and the quasi-cubic site of Si.", "HSE06": 0.45, "DD-r²SCAN": 0.45, "HISS": 0.52}, {"member": "S_C–V_Si", "note": "It lies on the quasi-cubic site of C and the quasi-cubic site of Si. Its own record has further notes.", "HSE06": 0.44, "DD-r²SCAN": 0.44, "r²SCAN": 0.4}, {"member": "Ge_Si–S_C", "note": "It lies on the hexagonal site of C and the hexagonal site of Si. Its own record has further notes. HSE06's, DD-r²SCAN's, HISS's and r²SCAN's rest on an extended curve.", "HSE06": 0.43, "r²SCAN": 0.45}, {"member": "As_Si–S_C", "note": "It lies on the hexagonal site of C and the hexagonal site of Si. Its own record has further notes.", "DD-r²SCAN": 0.68, "HISS": 0.72, "r²SCAN": 0.63}]}, {"quantity": "the classical barrier to capturing an electron, in eV, where the level is in the gap and the curves give one under 2.5", "methods_and_checks": ["DFT, in supercells of 120 to 224 sites, with the screened hybrid HSE06, r²SCAN with 1/ε∞ of exact exchange (DD-r²SCAN), the middle-range hybrid HISS and plain r²SCAN. Each has its own band edges and its own curves, along the line between the two charges' minima. A small v is a vacancy. These missed their lab check: half of 16 in HSE06 were 0.12 to 2.3 eV where the measured activation energy is under 0.09, so a high one doesn't show that the real capture is slow."], "members": [{"member": "S_C", "note": "It lies on the hexagonal site of C. HSE06's, DD-r²SCAN's, HISS's and r²SCAN's rest on an extended curve.", "HISS": 0.09, "r²SCAN": 0.07}, {"member": "S_C–v_C", "note": "It lies on the hexagonal site of C and the quasi-cubic site of C. HSE06's, DD-r²SCAN's, HISS's and r²SCAN's rest on an extended curve."}, {"member": "C_Si–S_C", "note": "It lies on the hexagonal site of C and the quasi-cubic site of Si. Its own record has further notes. HSE06's, DD-r²SCAN's, HISS's and r²SCAN's rest on an extended curve."}, {"member": "S_C–C_i", "note": "It lies on the quasi-cubic site of C. Its own record has further notes. At the charge +2 the two parts aren't bonded to each other, but lie on opposite sides of one Si. At the charge +1 the two parts aren't bonded to each other, but lie on opposite sides of one Si. HSE06's, DD-r²SCAN's, HISS's and r²SCAN's rest on an extended curve."}, {"member": "N_C–S_C", "note": "It lies on the hexagonal site of C and the quasi-cubic site of C. Its own record has further notes. HSE06's is 0.1 to 0.2, by where the extension begins. r²SCAN's rests on an extended curve."}, {"member": "O_C–S_C", "note": "It lies on the hexagonal site of C and the hexagonal site of C. Its own record has further notes. HSE06's, DD-r²SCAN's and HISS's rest on an extended curve."}, {"member": "S_C–Si_C", "note": "It lies on the hexagonal site of C and the quasi-cubic site of C. Its own record has further notes. HSE06's, HISS's and r²SCAN's rest on an extended curve.", "HSE06": 0.04, "HISS": 0.01, "r²SCAN": 0.01}, {"member": "P_C–S_C", "note": "It lies on the hexagonal site of C and the quasi-cubic site of C. Its own record has further notes. HSE06's, HISS's and r²SCAN's rest on an extended curve."}, {"member": "P_Si–S_C", "note": "It lies on the hexagonal site of C and the quasi-cubic site of Si. Its own record has further notes. HSE06's is 0.5 to 0.7, by where the extension begins."}, {"member": "S_C–S_C", "note": "It lies on the hexagonal site of C and the quasi-cubic site of C. Its own record has further notes. HSE06's, DD-r²SCAN's, HISS's and r²SCAN's rest on an extended curve.", "HISS": 0.09, "r²SCAN": 0.06}, {"member": "S_C–Ti_Si", "note": "It lies on the quasi-cubic site of C and the quasi-cubic site of Si. HSE06's, DD-r²SCAN's, HISS's and r²SCAN's rest on an extended curve."}, {"member": "S_C–V_Si", "note": "It lies on the quasi-cubic site of C and the quasi-cubic site of Si. Its own record has further notes. HSE06's and r²SCAN's rest on an extended curve."}, {"member": "Ge_Si–S_C", "note": "It lies on the hexagonal site of C and the hexagonal site of Si. Its own record has further notes. HSE06's, DD-r²SCAN's, HISS's and r²SCAN's rest on an extended curve.", "HISS": 0.09, "r²SCAN": 0.06}, {"member": "As_Si–S_C", "note": "It lies on the hexagonal site of C and the hexagonal site of Si. Its own record has further notes. HSE06's rests on an extended curve."}]}, {"quantity": "the classical barrier to capturing a hole, in eV, where the level is in the gap and the curves give one under 2.5", "methods_and_checks": ["DFT, in supercells of 120 to 224 sites, with the screened hybrid HSE06, r²SCAN with 1/ε∞ of exact exchange (DD-r²SCAN), the middle-range hybrid HISS and plain r²SCAN. Each has its own band edges and its own curves, along the line between the two charges' minima. A small v is a vacancy. These missed their lab check: half of 16 in HSE06 were 0.12 to 2.3 eV where the measured activation energy is under 0.09, so a high one doesn't show that the real capture is slow."], "members": [{"member": "S_C", "note": "It lies on the hexagonal site of C."}, {"member": "S_C–v_C", "note": "It lies on the hexagonal site of C and the quasi-cubic site of C."}, {"member": "C_Si–S_C", "note": "It lies on the hexagonal site of C and the quasi-cubic site of Si. Its own record has further notes."}, {"member": "S_C–C_i", "note": "It lies on the quasi-cubic site of C. Its own record has further notes. At the charge +2 the two parts aren't bonded to each other, but lie on opposite sides of one Si. At the charge +1 the two parts aren't bonded to each other, but lie on opposite sides of one Si."}, {"member": "N_C–S_C", "note": "It lies on the hexagonal site of C and the quasi-cubic site of C. Its own record has further notes."}, {"member": "O_C–S_C", "note": "It lies on the hexagonal site of C and the hexagonal site of C. Its own record has further notes. HSE06's is over 2.5."}, {"member": "S_C–Si_C", "note": "It lies on the hexagonal site of C and the quasi-cubic site of C. Its own record has further notes."}, {"member": "P_C–S_C", "note": "It lies on the hexagonal site of C and the quasi-cubic site of C. Its own record has further notes."}, {"member": "P_Si–S_C", "note": "It lies on the hexagonal site of C and the quasi-cubic site of Si. Its own record has further notes.", "r²SCAN": 0.06}, {"member": "S_C–S_C", "note": "It lies on the hexagonal site of C and the quasi-cubic site of C. Its own record has further notes. HSE06's is over 0.6."}, {"member": "S_C–Ti_Si", "note": "It lies on the quasi-cubic site of C and the quasi-cubic site of Si."}, {"member": "S_C–V_Si", "note": "It lies on the quasi-cubic site of C and the quasi-cubic site of Si. Its own record has further notes. HSE06's, DD-r²SCAN's, HISS's and r²SCAN's rest on an extended curve.", "r²SCAN": 0.07}, {"member": "Ge_Si–S_C", "note": "It lies on the hexagonal site of C and the hexagonal site of Si. Its own record has further notes."}, {"member": "As_Si–S_C", "note": "It lies on the hexagonal site of C and the hexagonal site of Si. Its own record has further notes."}]}]}